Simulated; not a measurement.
{"material": "amorphous Al₀.₆Ca₀.₄O₁.₃ on Ge", "family": "amorphous insulators on silicon, germanium and other cubic channels", "design": {"channel": "Ge", "host": "Al", "guest": "Ca", "share": 0.4, "nitrogen": 0}, "what": "one cell of amorphous Al₀.₆Ca₀.₄O₁.₃", "formula": "Al30Ca20O65", "method": "Quenched from the melt with the learned potential PET-MAD, which also gave the vibrations, and relaxed with its cell in r²SCAN (our DFT code). The gap with vibrations is from one snapshot, so its difference from the gap at rest is noisy. A gap is at Γ. It passes over one filled level for every 20 anions, and up to as many empty ones that are spread over fewer than ten atoms. Our DFT code is version 0.2.0, and VASP is version 6.6.1, in our patched build r10. PET-MAD gives forces in two ways, as the gradient of its energy and by a quicker direct prediction, which needn't agree with it. This cell was quenched with the gradient, and the glasses in the method's own check against measurements with the direct forces. The optical permittivity is from r²SCAN in VASP.", "check_against_measurements": {"summary": "This method failed its check, against internal photoemission from one group on 12 channels and photoemission from seven groups on silicon. Between channels, a change in the insulator's conduction edge over the channel's valence edge was 0.68 eV off (root mean square), where 0.5 was allowed and predicting no change gives 0.70. A change of insulator was 0.69 eV off for electrons, against 0.64, and 0.87 for holes, against 0.92. Without silica, both were about twice as far off as predicting no change. Against internal photoemission, the conduction edges of insulators other than silica lay 0.5 eV too low on silicon, on average, and 0.5 eV too high on germanium. Barriers for holes were 0.7 eV too high on average, and Al₂O₃'s and HfO₂'s on silicon 0.9 to 2.3 eV too high. Nine of the alloy channels weren't compared, SiGe among them. The channel's gap, which the barrier for electrons subtracts, is unchecked, as are the density, the permittivity and the bonds.", "properties": {}}, "caveats": ["By our own rule, a cell is partly crystallised if its cations' strongest Bragg peak is over half a perfect crystal's. Glassy ones have 0.15 to 0.4 of it, and some lie between.", "The hybrid's gaps of these glasses can miss those of real films by about 2 eV either way. Silica's is 9.9 eV against a measured 8.9 (Afanas'ev and Stesmans, 2000)."], "quench_ps": 13.8, "partly_crystallised": false, "density_g_cm3": 2.859, "optical_permittivity_zz": 2.804, "gap_ev": {"r2scan": 3.924, "hse06": 4.927, "dielectric_dependent_pbe0": 6.628, "dielectric_dependent_pbe0_with_vibrations": 6.354}, "cations": {"Al": {"anions_around": 4.167, "median_bond_angstrom": 1.774}, "Ca": {"anions_around": 6.0, "median_bond_angstrom": 2.406}}, "largest_force_left_ev_angstrom": 0.047, "structure_from_learned_potential": {"lattice_angstrom": [[11.593, 0.0, 0.0], [0.0, 11.593, 0.0], [0.0, 0.0, 11.593]], "sites_fractional": [["O", 0.6745, 0.0641, 0.1611], ["O", 0.7986, 0.8406, 0.5618], ["O", 0.1542, 0.6267, 0.3533], ["O", 0.2584, 0.3982, 0.693], ["Al", 0.4727, 0.282, 0.2306], ["O", 0.8618, 0.3176, 0.603], ["O", 0.4812, 0.2141, 0.0879], ["Al", 0.3211, 0.2299, 0.0619], ["Ca", 0.3199, 0.585, 0.758], ["Al", 0.3327, 0.8861, 0.8609], ["O", 0.2241, 0.8487, 0.2218], ["Al", 0.4815, 0.9126, 0.6895], ["Al", 0.2035, 0.7633, 0.3469], ["Ca", 0.6419, 0.9524, 0.9086], ["Al", 0.3031, 0.1821, 0.3534], ["O", 0.0547, 0.2476, 0.3598], ["Al", 0.8379, 0.6929, 0.5551], ["Ca", 0.9604, 0.8319, 0.7834], ["Al", 0.5831, 0.6914, 0.5942], ["Al", 0.585, 0.7878, 0.3134], ["O", 0.6161, 0.4756, 0.3798], ["O", 0.085, 0.226, 0.6529], ["O", 0.241, 0.3631, 0.0446], ["O", 0.975, 0.3607, 0.1713], ["Al", 0.1452, 0.0373, 0.9608], ["Al", 0.9579, 0.2931, 0.7159], ["O", 0.4082, 0.5262, 0.9273], ["O", 0.8408, 0.1007, 0.4521], ["O", 0.2109, 0.067, 0.3377], ["O", 0.6774, 0.1387, 0.9379], ["O", 0.2762, 0.6013, 0.1179], ["Al", 0.7981, 0.2432, 0.4875], ["O", 0.3244, 0.766, 0.4414], ["Ca", 0.0718, 0.1903, 0.1771], ["Ca", 0.5073, 0.3615, 0.8766], ["O", 0.2108, 0.9698, 0.8386], ["Ca", 0.8829, 0.8885, 0.3873], ["Al", 0.1396, 0.0815, 0.7393], ["O", 0.6487, 0.2374, 0.5181], ["O", 0.9917, 0.6922, 0.9144], ["O", 0.9062, 0.6951, 0.4213], ["O", 0.4589, 0.1702, 0.346], ["O", 0.6457, 0.4044, 0.7524], ["O", 0.5736, 0.8585, 0.0731], ["Al", 0.6445, 0.1961, 0.0893], ["Ca", 0.2103, 0.8487, 0.5987], ["O", 0.6309, 0.2789, 0.2303], ["Ca", 0.0646, 0.5292, 0.5807], ["O", 0.7686, 0.2925, 0.047], ["O", 0.334, 0.8239, 0.9944], ["Ca", 0.6511, 0.1038, 0.3465], ["Ca", 0.2473, 0.4655, 0.2585], ["Al", 0.8275, 0.1848, 0.9529], ["Ca", 0.8023, 0.5028, 0.7449], ["O", 0.0022, 0.434, 0.7671], ["Ca", 0.4734, 0.1488, 0.5505], ["O", 0.998, 0.9893, 0.2313], ["O", 0.5579, 0.773, 0.4662], ["O", 0.8193, 0.882, 0.0701], ["O", 0.8163, 0.3291, 0.3617], ["Al", 0.9624, 0.3583, 0.3245], ["Al", 0.6933, 0.9157, 0.1469], ["O", 0.3739, 0.5304, 0.399], ["Al", 0.4963, 0.5328, 0.3092], ["O", 0.1059, 0.8666, 0.4119], ["O", 0.0963, 0.1489, 0.8699], ["O", 0.4457, 0.9928, 0.8264], ["O", 0.7101, 0.61, 0.5903], ["O", 0.9942, 0.6794, 0.1896], ["O", 0.0592, 0.9225, 0.0079], ["O", 0.3612, 0.8091, 0.7355], ["Ca", 0.4545, 0.6795, 0.0628], ["O", 0.8685, 0.2282, 0.8167], ["Al", 0.3933, 0.1394, 0.799], ["Al", 0.2788, 0.5041, 0.0056], ["Al", 0.2353, 0.2709, 0.6214], ["Ca", 0.1414, 0.7406, 0.0625], ["O", 0.9246, 0.113, 0.0423], ["O", 0.4945, 0.2221, 0.7287], ["Al", 0.7069, 0.4038, 0.2838], ["Ca", 0.8547, 0.6728, 0.0709], ["O", 0.7711, 0.4935, 0.1792], ["Al", 0.3388, 0.6227, 0.5093], ["O", 0.0735, 0.9789, 0.6512], ["Al", 0.9405, 0.9707, 0.0879], ["O", 0.5926, 0.8019, 0.699], ["O", 0.5311, 0.6667, 0.2457], ["O", 0.4836, 0.9086, 0.3107], ["Al", 0.0162, 0.5455, 0.8857], ["Ca", 0.038, 0.1084, 0.4859], ["O", 0.6083, 0.0119, 0.6565], ["Al", 0.1327, 0.9527, 0.2868], ["O", 0.3467, 0.2268, 0.9086], ["O", 0.2794, 0.139, 0.6955], ["Ca", 0.1749, 0.3295, 0.8599], ["O", 0.3036, 0.2606, 0.224], ["O", 0.7897, 0.914, 0.7955], ["Ca", 0.6882, 0.2054, 0.7242], ["O", 0.2933, 0.2466, 0.4879], ["Al", 0.7142, 0.9025, 0.6678], ["O", 0.2193, 0.6409, 0.6006], ["O", 0.7144, 0.8573, 0.2856], ["O", 0.1679, 0.5339, 0.9032], ["Al", 0.8578, 0.4089, 0.0882], ["Al", 0.436, 0.8674, 0.4455], ["Al", 0.0013, 0.6217, 0.3284], ["O", 0.8971, 0.4929, 0.968], ["O", 0.4515, 0.4316, 0.2081], ["O", 0.9976, 0.4841, 0.3929], ["Ca", 0.385, 0.949, 0.142], ["O", 0.4055, 0.9555, 0.5603], ["O", 0.2354, 0.0956, 0.0703], ["O", 0.4606, 0.6023, 0.6052], ["O", 0.9321, 0.652, 0.666], ["Ca", 0.5847, 0.4293, 0.5679]]}, "structure_after_r2scan": {"lattice_angstrom": [[11.434, 0.289, 0.022], [0.289, 11.563, 0.767], [0.022, 0.767, 11.702]], "sites_fractional": [["O", 0.6817, 0.0789, 0.1805], ["O", 0.8191, 0.8355, 0.5692], ["O", 0.1647, 0.6207, 0.3859], ["O", 0.239, 0.3944, 0.6498], ["Al", 0.4657, 0.299, 0.2226], ["O", 0.8689, 0.2188, 0.5858], ["O", 0.4809, 0.2458, 0.0806], ["Al", 0.3184, 0.2298, 0.049], ["Ca", 0.3348, 0.6145, 0.7842], ["Al", 0.3511, 0.8803, 0.8726], ["O", 0.2203, 0.8414, 0.2315], ["Al", 0.486, 0.9081, 0.682], ["Al", 0.2049, 0.7607, 0.3683], ["Ca", 0.6475, 0.9725, 0.9099], ["Al", 0.2992, 0.1798, 0.3376], ["O", 0.0514, 0.2208, 0.3389], ["Al", 0.8626, 0.6873, 0.6029], ["Ca", 0.9613, 0.8907, 0.8281], ["Al", 0.6022, 0.6868, 0.6109], ["Al", 0.5868, 0.7792, 0.3138], ["O", 0.6307, 0.4887, 0.3742], ["O", 0.09, 0.2028, 0.6226], ["O", 0.1997, 0.3381, 0.0146], ["O", 0.9612, 0.3722, 0.1566], ["Al", 0.1558, 0.0551, 0.9558], ["Al", 0.9593, 0.2585, 0.6926], ["O", 0.3779, 0.4995, 0.9472], ["O", 0.816, 0.0786, 0.4266], ["O", 0.2409, 0.0481, 0.3303], ["O", 0.6712, 0.1548, 0.9515], ["O", 0.2244, 0.5666, 0.1191], ["Al", 0.7834, 0.2196, 0.464], ["O", 0.336, 0.7605, 0.4463], ["Ca", 0.075, 0.2131, 0.1485], ["Ca", 0.5164, 0.3293, 0.8697], ["O", 0.2458, 0.9952, 0.8522], ["Ca", 0.895, 0.8586, 0.375], ["Al", 0.1564, 0.0819, 0.7284], ["O", 0.6397, 0.2452, 0.5071], ["O", 0.9806, 0.7238, 0.9567], ["O", 0.9433, 0.6571, 0.4811], ["O", 0.4567, 0.1785, 0.3414], ["O", 0.6497, 0.3821, 0.7421], ["O", 0.5744, 0.8968, 0.0758], ["Al", 0.6439, 0.2149, 0.097], ["Ca", 0.217, 0.8491, 0.6024], ["O", 0.6266, 0.3014, 0.2215], ["Ca", 0.0902, 0.5348, 0.5995], ["O", 0.7556, 0.3197, 0.0273], ["O", 0.3379, 0.8001, 0.0054], ["Ca", 0.6304, 0.0724, 0.3618], ["Ca", 0.2362, 0.4527, 0.3078], ["Al", 0.8165, 0.2079, 0.9481], ["Ca", 0.812, 0.4607, 0.7707], ["O", 0.9918, 0.4, 0.7076], ["Ca", 0.4679, 0.1608, 0.544], ["O", 0.0028, 0.9902, 0.2254], ["O", 0.5706, 0.7623, 0.4698], ["O", 0.8201, 0.9152, 0.0626], ["O", 0.8197, 0.3339, 0.3554], ["Al", 0.9658, 0.3483, 0.3087], ["Al", 0.6941, 0.9368, 0.149], ["O", 0.3957, 0.518, 0.4431], ["Al", 0.4927, 0.5385, 0.3281], ["O", 0.1061, 0.8682, 0.4209], ["O", 0.095, 0.1563, 0.842], ["O", 0.4658, 0.9805, 0.8161], ["O", 0.7347, 0.6063, 0.622], ["O", 0.9759, 0.7128, 0.2381], ["O", 0.0592, 0.9441, 0.9991], ["O", 0.3666, 0.8093, 0.7513], ["Ca", 0.4159, 0.6173, 0.0859], ["O", 0.8579, 0.2372, 0.8075], ["Al", 0.3934, 0.1301, 0.7927], ["Al", 0.2307, 0.4862, 0.0026], ["Al", 0.2249, 0.2705, 0.5876], ["Ca", 0.1303, 0.749, 0.0873], ["O", 0.9283, 0.1411, 0.0366], ["O", 0.5026, 0.2092, 0.7232], ["Al", 0.7051, 0.4139, 0.2741], ["Ca", 0.8408, 0.7009, 0.1099], ["O", 0.7597, 0.5121, 0.158], ["Al", 0.3549, 0.6174, 0.5355], ["O", 0.0859, 0.9675, 0.6786], ["Al", 0.9448, 0.9937, 0.0861], ["O", 0.6068, 0.7993, 0.6995], ["O", 0.5037, 0.6801, 0.2527], ["O", 0.4977, 0.9147, 0.3122], ["Al", 0.9939, 0.6066, 0.8764], ["Ca", 0.0067, 0.0925, 0.492], ["O", 0.6003, 0.006, 0.606], ["Al", 0.1398, 0.9593, 0.2871], ["O", 0.3508, 0.2132, 0.8997], ["O", 0.2944, 0.1397, 0.6728], ["Ca", 0.1562, 0.3455, 0.8255], ["O", 0.2997, 0.2713, 0.2045], ["O", 0.7807, 0.9588, 0.7705], ["Ca", 0.6979, 0.1875, 0.7066], ["O", 0.2765, 0.2651, 0.4502], ["Al", 0.7197, 0.9088, 0.6515], ["O", 0.2355, 0.6497, 0.6218], ["O", 0.7241, 0.8271, 0.2694], ["O", 0.1422, 0.5471, 0.88], ["Al", 0.8453, 0.4293, 0.0682], ["Al", 0.442, 0.8645, 0.4465], ["Al", 0.0116, 0.6118, 0.3573], ["O", 0.8896, 0.5091, 0.9395], ["O", 0.4367, 0.452, 0.2311], ["O", 0.028, 0.4623, 0.3628], ["Ca", 0.3879, 0.924, 0.1443], ["O", 0.3977, 0.9436, 0.5545], ["O", 0.2366, 0.0937, 0.0721], ["O", 0.4769, 0.6034, 0.6331], ["O", 0.9494, 0.6505, 0.7291], ["Ca", 0.5855, 0.4278, 0.5667]]}, "run_times": ["r²SCAN and HSE06 on the channel's crystal in our DFT code (8 atoms): 44 s on 16 vCPUs (Intel Xeon).", "melt and quench of the insulator on the channel with PET-MAD, 10 runs (249 atoms): 750 to 1,465 s each on 16 vCPUs (AMD EPYC, Intel Xeon).", "r²SCAN relaxation of the stack in our DFT code, 10 runs (249 atoms): 299 to 628 s each on 16 vCPUs (AMD EPYC, Intel Xeon).", "melt, quench and vibrations of the glass with PET-MAD, on its energy's gradient, 6 runs (115 atoms): 3,771 to 4,023 s each on 4 vCPUs (AMD EPYC).", "r²SCAN relaxation of the glass in our DFT code, 6 runs (115 atoms): 104 to 429 s each on 16 vCPUs (AMD EPYC, Intel Xeon).", "levels of the glass in our DFT code, once with HSE06 and twice with dielectric-dependent PBE0, 6 runs (115 atoms): 161 to 285 s each on 16 vCPUs (AMD EPYC, Intel Xeon)."]}